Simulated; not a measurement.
{"formula": "Cs3SrSn2Cl9", "space_group": "P-3m1", "property": "spin–orbit splittings at the band edges", "method": {"name": "r²SCAN with spin–orbit coupling", "program": "dft", "known_error": "In our tests on 11 semiconductors with no atom heavier than tellurium, r²SCAN's split-off energies were typically 5% under the measured ones (in Carrier and Wei, arXiv:cond-mat/0403409), while its gaps are usually too narrow, and its spin splittings have had only one test against measurement (Sakano et al., arXiv:1205.3005)."}, "notes": ["The bands, and so the gap, were made self-consistent with spin–orbit coupling, with no atom moved.", "The crystal has an inversion, which with time reversal keeps every level twofold, so no band's spins are split.", "The remaining notes are on the crystal's structure and ground state.", "The gap of a halide in r²SCAN+rVV10 is typically 25 to 35% too narrow, by our tests.", "With spin–orbit coupling a gap in r²SCAN+rVV10 is usually too narrow, so it needn't be nearer the real one than the gap without."], "structure": {"cell": {"a": 7.874, "c": 9.65}, "sites": [["Cs", "1a", 0, 0, 0], ["Cs", "2d", "1/3", "2/3", 0.3288], ["Sr", "1b", 0, 0, 0.5], ["Sn", "2d", "1/3", "2/3", 0.836], ["Cl", "3e", 0.5, 0, 0], ["Cl", "6i", 0.168, 0.832, 0.6687]], "relaxed_in": "r²SCAN+rVV10", "starting_structure": "a calculated one from the Alexandria database"}, "values": {"r²SCAN_gap_without_the_coupling_eV": 2.64, "r²SCAN_gap_with_the_coupling_eV": 2.44, "valence_top_at": "Γ", "conduction_bottom_at": "Γ", "valence_spin_splitting_meV": 0, "valence_spin_splitting_coefficient_α_eV_Å": 0, "conduction_split_off_energy_eV": 0.45, "conduction_spin_splitting_meV": 0, "conduction_spin_splitting_coefficient_α_eV_Å": 0}, "ground_state": {"method": "r²SCAN+rVV10", "program": "dft", "energy_above_hull_meV_per_atom": 43, "magnetic_order": "none"}, "notes_on_the_results": {"notes": ["Without the coupling, the conduction edge at Γ has three levels within 184 meV. With it, the second pair of levels there lies 414 meV higher than the first, and the third 532 meV higher. That fits one threefold level which the crystal field has split, with a split-off energy of 445 meV, though the levels' orbitals weren't examined.", "Without the coupling, the valence edge isn't a threefold level that lies clear of the other bands, so it gets no split-off energy."]}, "run_times": {"this_property": ["r²SCAN single point, 2 runs (15 atoms): 15 s (18 k-points) and 27 s (100 k-points) on 4 vCPUs (Intel Xeon).", "r²SCAN single point with band energies (15 atoms, 18 k-points, bands at 44 k-points): 13 s on 16 vCPUs (Intel Xeon).", "r²SCAN single point with band energies (15 atoms, 18 k-points, bands at 3 k-points): 16 s on 4 vCPUs (Intel Xeon).", "r²SCAN+SOC single point with band energies (15 atoms, 18 k-points, with a search for the band edges over many further k-points): 17 s on 16 vCPUs (Intel Xeon).", "Together these used 12 vCPU-minutes."]}}